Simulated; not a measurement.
{"formula": "HfNi5P2", "space_group": "Immm", "property": "Bader charges", "method": {"name": "r²SCAN, with Bader's analysis of the density", "program": "our DFT code", "known_error": "In our tests on over 100 crystals, our DFT code's and VASP's mean charges of an element differed by 0.01 e in the median, and by about 0.3 e at most, in perchlorates, where our DFT code's match a calculation with all the electrons."}, "notes": ["A Bader charge is not an oxidation state: in a salt it's usually smaller, and in an alloy it also counts how the atoms share the space.", "Our own script averages the atoms' charges, and gives any maximum of the density on a bond between two like atoms of a non-metal or metalloid to those atoms.", "Electrons between the atoms, as in an electride, count as an atom's unless the density has a maximum there.", "The values leave out spin–orbit coupling."], "values": {"mean_charges_e": {"Hf": 1.84, "Ni": -0.09, "P": -0.7}, "mean_basin_volumes_Å3": {"Hf": 13.4, "Ni": 11.1, "P": 13.6}}, "structure": {"cell": {"a": 3.55, "b": 6.376, "c": 8.506}, "sites": [["Hf", "2a", 0, 0, 0], ["Ni", "2d", 0.5, 0, 0.5], ["Ni", "8l", 0, 0.194, 0.3513], ["P", "4j", 0.5, 0, 0.2476]], "relaxed_in": "r²SCAN", "starting_structure": "a calculated one from the Alexandria database"}, "ground_state": {"method": "r²SCAN", "program": "our DFT code", "energy_above_hull_meV_per_atom": 52, "magnetic_order": "none"}, "run_times": {"this_property": ["Our DFT code, r²SCAN single point with Bader charges (8 atoms, 864 k-points): 45 s on 4 vCPUs (AMD EPYC)."]}}